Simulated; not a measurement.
{"formula": "HfZrCS", "space_group": "P-3m1", "property": "plasma frequency and Fermi velocity", "method": {"name": "r²SCAN", "program": "The DFT code and BoltzTraP2 26.3.1", "known_error": "In our tests on 28 metals, its plasma frequencies missed the measured ones by 13% in the median and were mostly too high, most of all in the magnets Fe and FeSn, at 1.7 and 2.6 times the measured."}, "notes": ["BoltzTraP2 interpolated the bands from 1440 irreducible k-points. The sums over the Fermi surface are at 300 K, without spin–orbit coupling. The plasma frequency is Drude's, unscreened. All electrons are taken to have one mean free path λ, which isn't calculated. Correlations that make electrons heavier are left out."], "structure": {"cell": {"a": 3.402, "c": 12.117}, "sites": [["Hf", "2d", "1/3", "2/3", 0.0988], ["Zr", "2d", "1/3", "2/3", 0.399], ["C", "1a", 0, 0, 0], ["C", "1b", 0, 0, 0.5], ["S", "2d", "1/3", "2/3", 0.7542]], "relaxed_in": "r²SCAN", "starting_structure": "a calculated one from the Open Quantum Materials Database"}, "values": {"plasma_frequency_eV": 3.24, "rms_fermi_velocity_1e5_m_per_s": 6.22, "resistivity_times_mean_free_path_1e-16_ohm_m2": 30.9, "lowest_plasma_frequency_eV": 2.39, "highest_plasma_frequency_eV": 3.59, "resistivity_times_mean_free_path_along_best_axis_1e-16_ohm_m2": 25.6, "resistivity_times_mean_free_path_along_worst_axis_1e-16_ohm_m2": 52.6}, "ground_state": {"method": "r²SCAN", "program": "dft", "energy_above_hull_meV_per_atom": 1, "magnetic_order": "none"}, "notes_on_the_results": {"notes": ["The plasma frequency is 3.59 eV in the ab plane and 2.39 along c, with a root mean square of 3.24. On their own k-mesh, these sums have 0.16 states per eV and atom at the Fermi level.", "The resistivity times λ is 25.6 × 10⁻¹⁶ Ω m² in the ab plane and 52.6 along c, with a harmonic mean of 30.9."]}, "run_times": {"this_property": ["r²SCAN single point with band energies (8 atoms, 450 k-points, bands at 88 k-points): 20 s on 4 vCPUs (Intel Xeon).", "r²SCAN single point with band energies, 6 runs (8 atoms, 450 k-points): from 10 s (bands at 558 k-points) to 25 s (bands at 1,440 k-points) on 16 vCPUs, summing to 90 s.", "BoltzTraP2, band interpolation and Boltzmann transport, 4 runs (8 atoms, 5 bands): from 6 s (88 irreducible k-points) to 16 s (1,440 irreducible k-points) on 4 vCPUs (Intel Xeon), summing to 37 s.", "Together these used 28 vCPU-minutes."]}}